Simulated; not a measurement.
{"formula": "Sc7In", "space_group": "Fm-3m", "property": "relaxed structure and formation energy", "method": {"name": "r²SCAN", "program": "dft", "known_error": "On alloys and other crystals with few anions or none in our tests, it missed measured formation enthalpies by 0.05 eV per atom and volumes by 1.5% on average. Its competing phases and elements may have used any of our builds. Put on one zero, their energies agreed within 0.13 meV per atom in nine of ten, but about one magnetic run in fifty ended in another state."}, "notes": ["A learned potential took the relaxation's first steps, and DFT finished it. No distortion of lower symmetry was looked for, except any that an order of spins or orbitals brings, so the crystal may be unstable against one.", "The hull is built from a list of measured and predicted phases of these elements, in the same method. Most of those were relaxed by a learned potential and then loosely by DFT, which in a few left the potential's cell as it was.", "In our tests the cohesive energies of 22 transition metals missed by 0.4 eV per atom on average, and a compound carries its elements' errors in proportion.", "The states at the Fermi level are averaged over about 0.1 eV.", "A label such as Sc1 counts that element's sites, in the structure's order.", "The formation energy is relative to hcp Sc (ferromagnetic in r²SCAN, unlike the real metal; the moments lower that metal by about 40 meV per Sc atom) and tetragonal In.", "Our list of phases has no other structure of this formula, so none was compared."], "structure": {"cell": {"a": 9.185}, "sites": [["Sc", "4a", 0, 0, 0], ["Sc", "24d", 0, 0.25, 0.25], ["In", "4b", 0.5, 0.5, 0.5]], "relaxed_in": "r²SCAN", "before_relaxation": {"source": "a calculated one from the Alexandria database", "space_group": "Fm-3m", "cell": {"a": 9.153}, "sites": [["Sc", "4a", 0, 0, 0], ["Sc", "24d", 0, 0.25, 0.25], ["In", "4b", 0.5, 0.5, 0.5]]}}, "values": {"formation_energy_eV_per_atom": -0.092, "energy_above_hull_meV_per_atom": 99, "cohesive_energy_eV_per_atom": 3.92, "band_gap_eV": 0.0, "states_at_fermi_level_per_eV_per_atom": 0.83, "unenhanced_sommerfeld_coefficient_mJ_per_K2_per_mol_of_atoms": 1.96, "density_g_per_cm3": 3.68, "volume_Å3_per_atom": 24.21, "magnetic_order": "none", "dimensions_of_bonding": 3, "is_polar": false, "nearest_neighbours_Å": {"Sc–In": 3.25, "Sc–Sc": 3.25}, "neighbours": {"Sc1": "12 Sc at 3.25 Å [cuboctahedron]", "Sc2": "10 Sc at 3.25 Å and 2 In at 3.25 Å [cuboctahedron]", "In": "12 Sc at 3.25 Å [cuboctahedron]"}, "lowest_mixture_of_other_formulas": [{"formula": "Sc3In", "space_group": "P6_3/mmc", "share_of_atoms": 0.5, "formation_energy_eV_per_atom": -0.382, "structure_is_from": "the Materials Project"}, {"formula": "Sc", "share_of_atoms": 0.5}], "energy_above_that_mixture_meV_per_atom": 99}, "notes_on_the_results": {"notes": ["No lower state came from starting with parallel or opposed spins."]}, "run_times": {"relaxation_and_ground_state": ["The learned potential PET-MAD, first guess at the structure, which DFT may not use (8 atoms): 17 s on 4 vCPUs (AMD EPYC).", "r²SCAN single point, 11 runs: from 6 s (8 atoms, 6×6×6 k-mesh, light settings) to 2.9 min (16 atoms, 108 k-points, spin-polarised, light settings) on 4 vCPUs (AMD EPYC), summing to 7.2 min.", "r²SCAN relaxation (8 atoms, 6×6×6 k-mesh, 4 steps): 7 s on 4 vCPUs (AMD EPYC).", "r²SCAN single point with band energies (8 atoms, 6×6×6 k-mesh, bands at 51 k-points): 11 s on 4 vCPUs (AMD EPYC).", "Together these used 31 vCPU-minutes."]}}